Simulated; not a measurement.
{"title": "A matched pair for the selective deposition of Mo: MoF₆, with BuPO₃H₂ as the inhibitor, on W(110) and on Al₂O₃", "precursor": "MoF₆ [molybdenum hexafluoride]", "inhibitor": "BuPO₃H₂ [butylphosphonic acid]", "co-reactant": "H₂ [hydrogen]", "method": "Plane-wave PAW DFT, on periodic slabs. Learned potentials quenched any glass and proposed the poses and paths, and r²SCAN+rVV10 refined the lowest, so it gives the structures, bond lengths and charges. The other functionals' energies are single points on those structures, with hybrids only where the slab has a gap. A lower pose or path may exist, and only a few sorts of first reaction were searched. On a layer those were up to three sorts at what is left of the surface, and one attack on the inhibitor.", "known_errors": "Such calculations failed our test of whether they predict a measured selectivity. A kinetic rule, which we fixed beforehand, turned their energies into a call of growth on one surface, on the other, or with no selectivity. It was right for 22 of 50 published cases (44%), where always saying “no selectivity” is right for 25. Of the 25 selective cases it got 6 and had 3 backwards, and it called 9 of the other 25 selective. Where all the functionals agreed it was right for 19 of 38. On 24 further cases it got 11, as does that same guess. This tests the slabs, the energies and that rule together, and says nothing of any one energy's accuracy. The simpler comparisons of rates that are given here weren't tested themselves, and neither they nor the methods' agreement should be read as a forecast of whether or where a film grows. Each surface is one small, ideal patch, which is taken to stay as it is. A rate is that of the most reactive site that was found, however scarce, so a face with few such sites can seem as reactive as one with many. Steps, grain boundaries, dirt, later reactions, the precursor's decomposition in the gas and the growth of nuclei are left out, so a ratio of first steps' rates isn't a film's selectivity. This method's transition states missed our check against measurements: r²SCAN+rVV10 put 18 of 19, mostly of small molecules on silicon and metals, lower against the gas than experiments do, and was off by 0.38 eV on average (76% of their mean size, or 3.7 decades in a rate at 250 °C), and rev-vdW-DF2 by 0.30 eV (59%). A second check judged r²SCAN+rVV10's mean errors by pass marks that we fixed beforehand. Its measurements are mostly of small molecules, and its desorptions mostly of weakly bound ones, near 200 K. The 55 free-energy barriers to desorption from metals were 22% off, mostly too high, which passes, but is no better than guessing one value for all (rev-vdW-DF2 was 30% off, mostly too low, and misses). Without Au and Ag r²SCAN+rVV10's error is 32%, which would miss. The 31 on bare oxides and graphite were 18% off, which passes (rev-vdW-DF2 was 29% off, and misses). The 20 prefactors of desorption were 1.5 decades off, mostly too high, which only just passes, but is no better than guessing one value for all. The 16 free-energy barriers to a first reaction on metals were 26% off, mostly too low, which misses (rev-vdW-DF2 was 26% off, mostly too low, and misses). The 14 free-energy barriers to a layer's decomposition on metals were 51% off, mostly too high, which misses, and is no better than guessing one value for all (rev-vdW-DF2 was 50% off, and misses). The worst was four times too high, in a perfect layer that left its fragments no free site, and 3 more layers gave no value. The 10 chances that a precursor reacts at a collision were 4.2 decades off, too high in 8, which misses, and is no better than guessing one value for all (rev-vdW-DF2 was 4.0 decades off, too high in 8, and misses). About half of those references are our estimates from the dose that saturates a face, whereas the calculation is for its best site. The 12 chances that H₂ or CH₄ reacts at a collision with a metal were 1.6 decades off, too high in 12, which passes (rev-vdW-DF2 was 1.0 decades off, too high in 10, and passes). The 43 full layers' densities were 27% off, which misses. On metals the outcome was right for 42 of 43 molecules that react on heating, and 18 of 27 that leave whole, which misses. Another 5 of its slowest cases hadn't ended. No rate was checked for a precursor of Mo, Ru or Hf, on a native oxide, or for any precursor on a layer. The Al₂O₃ slab isn't in its lowest form. The values here count from the slab as it was prepared, unless they say otherwise.", "definitions": "Energies are electronic ones, in eV, with no zero-point term. A binding energy, a top and a reaction energy count from the surface and the molecule apart, and are negative where they lie lower. A reaction's top is its highest saddle, or what stands in for one, and its products may lie higher still. Its barrier is that top above the whole molecule's bound state, as it's given. No barrier was searched between that state and the gas or a path's start, so the desorption barrier is taken as the binding's size. A reaction's values are those of the site where its path was followed, and its product may lie lower at another. A table of the fastest reaction's rates takes each method's own fastest at each temperature. But on a layer each reaction's way in from the gas was followed too, and gives the top where it's the harder step. A layer's loss counts from the intact layer, with any co-reactant apart. It's that of one of the better-held molecules, so a weaker one may go sooner, and the last ones later. A method that has no value for it is given r²SCAN+rVV10's in the fates. Those and the uptakes are a freshly dosed layer's, before any co-reactant. A star marks what is bound to the surface, and ·H a molecule or ligand that has taken up a hydrogen.", "rates": {"about": "Rates are by transition-state theory, from each named method's energies on r²SCAN+rVV10's structures, with a value for each temperature. The spread is the range of the methods' logarithms. rev-vdW-DF2 and optB88-vdW are close kin, so their agreement shows little. Gases are ideal, with their translation, rigid rotation, symmetry number and spin. Calculated vibrations are r²SCAN+rVV10's harmonic ones, of the whole molecule and of the surface's light atoms that it engages. A small imaginary one counts as real, and any under 50 cm⁻¹ is raised to that. Vibrations from the clean face are r²SCAN+rVV10's harmonic ones for the same sort of state without the inhibitor, so they leave out any entropy that crowding takes. Estimated vibrations come from a rule of ours, which turns a gas's rigid motions into soft vibrations and is fitted to calculated ones, so their prefactors are only typical ones. On 919 calculated states, most of them outside that fit, it misses the free energy's thermal part by 12% on average (about 13-fold in a rate at 280 °C), and by far more with bulky ligands, so it's shifted to match a like calculated state where there is one. Every site is taken to cover 0.2 nm², to match the calculated one, to ignore its neighbours and to trap each molecule that strikes it while it's empty. Desorption follows from that by detailed balance. “At once” marks a constant over kT/h, about 10¹³ s⁻¹, where this theory fails and no spread is given. A reaction's rate is how fast an unreacted site is converted for good, if that were its only reaction. A product can fall back until its by-product leaves, or until a further step uses it up, which is assumed to take a second. Only the time that a site spends unreacted is counted, so a rate can exceed that step's. A layer's group that leaves as a molecule counts as lost only once it's in the gas. An H atom that splits off an arriving molecule on a metal is assumed not to return. The rate includes the wait for a molecule, so it can't exceed the collisions, and methods that all reach that limit may still differ on the barrier. Tunnelling, other conformers and a weakly bound molecule's free gliding are left out, so the spread isn't the whole error. These are single steps on an ideal face, and not rates of growth.", "celsius": [250, 400, 550], "pressures_Pa": {"inhibitor": 100, "co-reactant": 100}}, "surfaces": {"W(110)": {"is": "bare W(110)", "work_function_eV": {"r²SCAN+rVV10": 4.99}}, "Al₂O₃": {"is": "amorphous Al₂O₃ with 7.2 OH per nm²", "note": "This is one patch of 1.1 nm² of one glass, whose sites differ from each other and from other patches'.", "slab's_band_edges_from_the_vacuum_eV": {"r²SCAN+rVV10": {"highest_filled": -6.72, "lowest_empty": -2.14}, "HSE06-D3(BJ)": {"highest_filled": -7.6, "lowest_empty": -1.92}}}}, "precursor_on_the_clean_surfaces": {"W(110)": {"cell": "1.13 nm², 64 atoms before the gas, 3×3 k-points and 570 eV", "whole_molecule": {"held_by": "4 bonds between its F and the face's W and 2 bonds between its Mo and the face's W", "shortest_distances_Å": {"its F to the face's W": 2.05, "its Mo to the face's W": 3.19}, "its_most_stretched_bond": "Mo–F, by 15%", "bader_charge_of_the_bound_molecule_e": -1.7, "binding_energy_eV": {"r²SCAN+rVV10": -3.48, "rev-vdW-DF2": -2.59, "optB88-vdW": -2.76, "spread": "0.89 eV (26%)"}, "vibrations": "calculated", "desorption": {"log10_prefactor_per_second_at_400_C": 16.0, "log10_rate_constant_per_second": {"r²SCAN+rVV10": [-16.4, -9.1, -4.5], "rev-vdW-DF2": [-7.8, -2.4, 0.9], "optB88-vdW": [-9.4, -0.1]}}}, "fastest_reaction_by_r²SCAN+rVV10_at_400_C": {"equation": "MoF₆ → MoF₄* + F* + F*, in which further bonds part too", "doubts": ["Some of these results are doubtful; see the notes after them."], "sort": "scission of its Mo–F bond", "lengths_at_its_top_Å": {"Mo–F, parting": 2.26}, "bader_charge_of_the_gas's_atoms_at_its_end_e": -3.01, "reaction_energy_eV": {"r²SCAN+rVV10": -5.88, "rev-vdW-DF2": -4.99, "optB88-vdW": -5.07, "spread": "0.89 eV (15%)"}, "vibrations": "calculated and estimated", "log10_prefactor_per_second_at_400_C": 12.7, "notes_on_the_results": {"doubts": ["One of its bonds parts where no saddle was located, so its saddle is that of another stage.", "Its saddle is very loose, or another motion's.", "Bonds other than its own changed too, and the energies include that.", "Its reaction energy is that of a lower form of the product, to which no way was calculated."]}}, "other_reactions": [{"equation": "MoF₆ → MoF₄* + F* + F*", "doubts": ["Some of these results are doubtful; see the notes after them."], "r²SCAN+rVV10": {"reaction_energy_eV": -5.97}, "notes_on_the_results": {"doubts": ["No path was found.", "Its reaction energy is that of a lower form of the product, to which no way was calculated."]}}]}}, "inhibitor_on_the_clean_surfaces": {"W(110)": {"cell": "1.13 nm², 64 atoms before the gas, 3×3 k-points and 540 eV", "whole_molecule": {"held_by": "1 bond between its O and the face's W", "shortest_distances_Å": {"its O to the face's W": 2.05}, "its_most_stretched_bond": "O–H, by 4%", "bader_charge_of_the_bound_molecule_e": -0.1, "binding_energy_eV": {"r²SCAN+rVV10": -2.02, "rev-vdW-DF2": -1.74, "optB88-vdW": -1.84, "spread": "0.28 eV (14%)"}, "vibrations": "calculated", "desorption": {"log10_prefactor_per_second_at_400_C": 19.2, "log10_rate_constant_per_second": {"r²SCAN+rVV10": [0.4, 4.6, 7.3], "rev-vdW-DF2": [3.0, 6.6, 8.9], "optB88-vdW": [2.1, 5.9, 8.3], "spread": [2.6, 2.0, 1.6]}}}, "fastest_reaction_by_r²SCAN+rVV10_at_400_C": {"equation": "BuPO₃H₂ → O₂P(OH)Bu* + H*, by O–H scission", "doubts": ["Some of these results are doubtful; see the notes after them."], "sort": "scission of its O–H bond", "lengths_at_its_top_Å": {"O–H, parting": 1.14}, "bader_charge_of_the_gas's_atoms_at_its_end_e": -1.26, "reaction_energy_eV": {"r²SCAN+rVV10": -3.89, "rev-vdW-DF2": -3.4, "optB88-vdW": -3.48, "spread": "0.49 eV (13%)"}, "vibrations": "calculated", "log10_prefactor_per_second_at_400_C": 12.7, "notes_on_the_results": {"doubts": ["Its reaction energy is that of a lower form of the product, to which no way was calculated."]}}, "other_reactions": [{"equation": "BuPO₃H₂ → C₄H₁₀O₃P* + H*, by C–H scission", "doubts": ["Some of these results are doubtful; see the notes after them."], "r²SCAN+rVV10": {"reaction_energy_eV": -2.58}, "notes_on_the_results": {"doubts": ["Its reaction energy is that of a lower form of the product, to which no way was calculated."]}}]}, "Al₂O₃": {"cell": "1.11 nm², 111 atoms before the gas, 1×1 k-points and 540 eV", "whole_molecule": {"held_by": "1 bond between its O and the face's Al, 2 hydrogen bonds between its H and the face's O and 1 hydrogen bond between its O and the face's H", "shortest_distances_Å": {"its O to the face's Al": 1.85, "its H to the face's O": 1.35, "its O to the face's H": 1.85}, "its_most_stretched_bond": "O–H, by 15%", "bader_charge_of_the_bound_molecule_e": -0.11, "binding_energy_eV": {"r²SCAN+rVV10": -2.61, "rev-vdW-DF2": -2.4, "optB88-vdW": -2.61, "HSE06-D3(BJ)": -2.58, "ωB97M-V": -2.54, "spread": "0.21 eV (8%)"}, "vibrations": "calculated", "desorption": {"log10_prefactor_per_second_at_400_C": 22.0, "log10_rate_constant_per_second": {"r²SCAN+rVV10": [-2.8, 2.8, 6.3], "rev-vdW-DF2": [-0.7, 4.4, 7.6], "optB88-vdW": [-2.8, 2.8, 6.2], "HSE06-D3(BJ)": [-2.5, 3.0, 6.4], "ωB97M-V": [-2.1, 3.3, 6.7], "spread": [2.1, 1.6, 1.4]}}}, "fastest_reaction_by_r²SCAN+rVV10_at_400_C": {"equation": "OH* + BuPO₃H₂ → O₂P(OH)Bu* + H₂O (one of its paths)", "doubts": ["Some of these results are doubtful; see the notes after them."], "sort": "condensation of its O–H with the face's O–H group", "lengths_at_its_top_Å": {"O–H, parting": 1.71, "H–O, forming": 1.0, "Al–O, forming": 2.42}, "reaction_energy_with_the_by_product_in_the_gas_eV": {"r²SCAN+rVV10": -1.39, "rev-vdW-DF2": -1.21, "optB88-vdW": -1.38, "HSE06-D3(BJ)": -1.47, "ωB97M-V": -1.46, "spread": "0.26 eV (19%)"}, "the_same_with_the_product_settled_to_a_lower_form_which_the_rates_do_not_use_eV": {"r²SCAN+rVV10": -1.75, "rev-vdW-DF2": -1.56, "optB88-vdW": -1.75, "HSE06-D3(BJ)": -1.79, "ωB97M-V": -1.86, "spread": "0.30 eV (17%)"}, "desorption_barrier_of_the_by_product_eV": {"r²SCAN+rVV10": 1.06, "rev-vdW-DF2": 0.96, "optB88-vdW": 1.01, "HSE06-D3(BJ)": 0.94, "ωB97M-V": 1.0, "spread": "0.12 eV (11%)"}, "vibrations": "calculated", "log10_prefactor_per_second_at_400_C": 13.7, "notes_on_the_results": {"doubts": ["On its path the molecule comes near its periodic image, so the values include that contact."]}}, "other_reactions": [{"equation": "BuPO₃H₂ → O₂P(OH)Bu* + H*, by O–H scission", "doubts": ["Some of these results are doubtful; see the notes after them."], "notes_on_the_results": {"doubts": ["At 400 °C its product mostly falls back.", "Its reaction energy is that of a lower form of the product, to which no way was calculated."]}}, {"equation": "OH* + BuPO₃H₂ → O₂P(OH)Bu* + H₂O (one of its paths)", "doubts": ["Some of these results are doubtful; see the notes after them."], "r²SCAN+rVV10": {"reaction_energy_with_the_by_product_in_the_gas_eV": -0.49, "the_same_with_the_product_settled_to_a_lower_form_which_the_rates_do_not_use_eV": -1.19}, "notes_on_the_results": {"doubts": ["No barrier was found.", "Its rate has the by-product leave before the product takes its settled form, which has more bonds to the face. If the two go together, the reaction may last more readily than its rate says, by up to 6.3 decades in r²SCAN+rVV10 at 250 °C."]}}]}}, "inhibitor_layers": {"W(110)": {"form": "a layer of PC₄H₁₀O₃ from BuPO₃H₂, held by O–W bonds (BuPO₃H₂ → PC₄H₁₀O₃* + ½ H₂)", "doubts": ["Some of these results are doubtful; see the notes after them."], "molecules_in_the_cell": 8, "molecules_per_nm2": 5.4, "height_Å": 8.8, "bonds_to_the_face": {"O–W": {"for_each_molecule": 2.2, "mean_Å": 2.17}}, "share_of_the_face_hidden_from_above": 1.0, "widest_opening_from_above_Å": 0.1, "widest_opening_with_one_missing_Å": 0.1, "energy_of_adding_the_first_eV": {"r²SCAN+rVV10": -2.98, "rev-vdW-DF2": -2.68, "optB88-vdW": -2.82, "spread": "0.30 eV (10%)"}, "loss_by_heat": {"equation": "PC₄H₁₁O₃* → PC₄H₁₀O₂* + HO*", "doubts": ["An acid's layer on a metal may also decompose by C–H scission, which wasn't searched, and so may go far sooner than this.", "Some of these results are doubtful; see the notes after them."], "vibrations": "estimated", "log10_rate_of_crossing_its_top_per_molecule_per_second": {"rev-vdW-DF2": [8.0, 9.2], "optB88-vdW": [7.1, 8.5, 9.4]}, "notes_on_the_results": {"doubts": ["By r²SCAN+rVV10 at 400 °C its product mostly falls back, so its rate of crossing is an upper limit on its decomposing by this path.", "Its top has no imaginary vibration among the atoms that were moved, so it's very flat, or needs more of the face to move.", "In PC₄H₁₁O₃* → PC₄H₁₀O₂* + HO* nothing was followed to the gas. Its products lie where the path ended, which may be far above their lowest places. So the molecule may decompose nearly as fast as it crosses that top."]}}, "loss_by_H₂": {"equation": "C₄H₁₀O₃P* + H₂ → BuPO₃H₂ + H*", "doubts": ["Some of these results are doubtful; see the notes after them."], "note": "In r²SCAN+rVV10 its top is crossed far faster than this, and the rate is set by the escape of what leaves.", "reaction_energy_with_the_by_product_adsorbed_eV": {"r²SCAN+rVV10": 0.96, "rev-vdW-DF2": 0.96, "optB88-vdW": 1.06, "spread": "0.10 eV (10%)"}, "the_same_with_the_product_settled_to_a_lower_form_which_the_rates_do_not_use_eV": {"rev-vdW-DF2": 2.22, "optB88-vdW": 2.64}, "vibrations": "calculated", "notes_on_the_results": {"doubts": ["The layer is crowded, in that its weakest molecule gains 0.5 eV less than a lone one in r²SCAN+rVV10. Any one molecule's loss can relieve that, so a fast loss may only thin the layer."]}}, "notes_on_the_results": {"doubts": ["The program warned of the cell with 8 molecules (density in vacuum).", "The program warned of the cell with 9 molecules (density in vacuum)."]}}}, "precursor_on_a_full_layer": {"W(110)": {"note": "These take the layer as given, though r²SCAN+rVV10 doesn't show it to stay at 250 or 400 or 550 °C.", "cell": "1.48 nm², with 228 atoms in the slab and its layer, 2×2 k-points and a cutoff of 570 eV", "doubts": ["Some of these results are doubtful; see the notes after them."], "not_searched": ["The clean face's reaction MoF₆ → MoF₄* + F* + F* wasn't searched here."], "whole_molecule": {"held_by": "the charge that it has traded with the surface, with no bond or hydrogen bond, going by distances", "shortest_distances_Å": {"its F to an inhibitor's H": 2.29}, "height_of_its_Mo_above_the_undisturbed_layer's_highest_heavy_atom_Å": 0.6, "bader_charge_of_the_bound_molecule_e": -0.88, "binding_energy_eV": {"r²SCAN+rVV10": -2.12, "rev-vdW-DF2": -1.71, "optB88-vdW": -1.97, "spread": "0.41 eV (19%)"}, "vibrations": "estimated", "desorption": {"log10_prefactor_per_second_at_400_C": 15.3, "log10_rate_constant_per_second": {"r²SCAN+rVV10": [0.6, 3.2], "rev-vdW-DF2": [0.3, 3.6], "optB88-vdW": [-2.3, 1.7, 4.1]}}}, "fastest_reaction_by_r²SCAN+rVV10_at_400_C": {"equation": "[C₄H₁₀O₃P]H* + MoF₆ → [C₄H₁₀O₃P]MoF₅* + HF, where the inhibitor's group is in square brackets", "doubts": ["Some of these results are doubtful; see the notes after them."], "sort": "an attack at the inhibitor's own O–H", "lengths_at_its_top_Å": {"O–H, parting": 1.16, "H–F, forming": 1.17, "Mo–O, forming": 2.88}, "reaction_energy_with_the_by_product_in_the_gas_eV": {"r²SCAN+rVV10": -1.08, "rev-vdW-DF2": -0.47, "optB88-vdW": -0.8, "spread": "0.61 eV (56%)"}, "vibrations": "estimated", "log10_prefactor_per_second_at_400_C": 12.0, "notes_on_the_results": {"doubts": ["Its saddle wasn't followed down to the reactants and the products.", "In DFT its products didn't keep the equation's bonds while they lay together on the surface, so only their energy apart is given.", "Other bonds changed too, or an inhibitor was pushed up, and the energies include that.", "The single point of the reaction's top lies 0.66 eV below the run that made its structure, so the two are probably in different electronic states."]}}, "note_on_the_rates": "They take the molecule to wait as the bound ion, whose coverage isn't known. An empty site's rate, which is an upper limit, has a log10 of 4.1 at 400 °C in r²SCAN+rVV10.", "notes_on_the_results": {"doubts": ["The bound precursor is partly or wholly an ion, with no bond to the face or the layer. Such ions repel, so this binding holds only for about one to a cell, and doesn't show that they would fill the sites. No hybrid checked that transfer of charge, which semilocal functionals tend to overstate."]}}, "Al₂O₃": {"note": "These take the layer as given, though r²SCAN+rVV10 doesn't show it to stay at 250 or 400 or 550 °C.", "cell": "1.11 nm², with 207 atoms in the slab and its layer, 1×1 k-points and a cutoff of 570 eV", "whole_molecule": {"held_by": "no bond or hydrogen bond, going by distances", "shortest_distances_Å": {"its F to an inhibitor's H": 2.56}, "height_of_its_Mo_above_the_undisturbed_layer's_highest_heavy_atom_Å": -0.4, "bader_charge_of_the_bound_molecule_e": -0.05, "binding_energy_eV": {"r²SCAN+rVV10": -0.39, "rev-vdW-DF2": -0.3, "optB88-vdW": -0.49, "HSE06-D3(BJ)": -0.37, "spread": "0.19 eV (49%)"}, "vibrations": "estimated", "desorption": {"log10_rate_constant_per_second": {"r²SCAN+rVV10": [12.9, "at once", "at once"], "rev-vdW-DF2": ["at once", "at once", "at once"], "optB88-vdW": [12.0, 12.7, 13.2], "HSE06-D3(BJ)": ["at once", "at once", "at once"]}}}, "fastest_reaction_by_r²SCAN+rVV10_at_400_C": {"equation": "[C₄H₉O₃P]H* + MoF₆ → [C₄H₉O₃P]MoF₅* + HF, where the inhibitor's group is in square brackets", "doubts": ["Some of these results are doubtful; see the notes after them."], "sort": "an attack at the inhibitor's own O–H", "lengths_at_its_top_Å": {"O–H, parting": 1.25, "H–F, forming": 1.12, "Mo–O, forming": 2.07}, "reaction_energy_with_the_by_product_in_the_gas_eV": {"r²SCAN+rVV10": 0.46, "rev-vdW-DF2": 0.62, "optB88-vdW": 0.38, "HSE06-D3(BJ)": 0.51, "spread": "0.24 eV (52%)"}, "desorption_barrier_of_the_by_product_eV": {"r²SCAN+rVV10": 0.18, "rev-vdW-DF2": -0.07, "optB88-vdW": -0.04, "HSE06-D3(BJ)": -0.14, "spread": "0.32 eV (178%)"}, "vibrations": "calculated and estimated", "log10_prefactor_per_second_at_400_C": 11.1, "notes_on_the_results": {"doubts": ["The search met a form of the layer that lies 0.35 eV below the one that it was given, and its energies count from that.", "Other bonds changed too, or an inhibitor was pushed up, and the energies include that."]}}, "notes_on_the_results": {"doubts": ["The search met a form of the layer that lies 0.35 eV below the one that it was given, and its energies count from that."]}}}, "precursor_on_a_layer_with_one_molecule_missing": {"W(110)": {"note": "These take the layer as given, though r²SCAN+rVV10 doesn't show it to stay at 250 or 400 or 550 °C.", "cell": "1.48 nm², with 210 atoms in the slab and its layer, 2×2 k-points and a cutoff of 570 eV", "not_searched": ["The clean face's reaction MoF₆ → MoF₄* + F* + F* wasn't searched here.", "The products of scission of its Mo–F bond didn't keep their bonds as DFT relaxed them."], "whole_molecule": {"held_by": "bonding of its F to the face's W and hydrogen bonding of its F to an inhibitor's H", "shortest_distances_Å": {"its F to an inhibitor's H": 1.4, "its F to the face's W": 2.11}, "height_of_its_Mo_above_the_undisturbed_layer's_highest_heavy_atom_Å": -4.0, "bader_charge_of_the_bound_molecule_e": -1.81, "binding_energy_eV": {"r²SCAN+rVV10": -3.85, "rev-vdW-DF2": -2.75, "optB88-vdW": -3.23, "spread": "1.10 eV (29%)"}, "vibrations": "estimated", "desorption": {"log10_prefactor_per_second_at_400_C": 16.6, "log10_rate_constant_per_second": {"r²SCAN+rVV10": [-19.5, -11.4, -6.3], "rev-vdW-DF2": [-8.9, -3.2, 0.4], "optB88-vdW": [-13.5, -6.8, -2.6], "spread": [10.6, 8.2, 6.7]}}}, "fastest_reaction_by_r²SCAN+rVV10_at_400_C": {"equation": "[C₄H₉O₃P]H* + MoF₆ → [C₄H₉O₃P]MoF₅* + HF, where the inhibitor's group is in square brackets", "doubts": ["Some of these results are doubtful; see the notes after them."], "sort": "an attack at the inhibitor's own O–H", "lengths_at_its_top_Å": {"O–H, parting": 2.03, "H–F, forming": 0.96, "Mo–O, forming": 2.14}, "reaction_energy_with_the_by_product_in_the_gas_eV": {"r²SCAN+rVV10": -3.09, "rev-vdW-DF2": -2.14, "optB88-vdW": -2.56, "spread": "0.95 eV (31%)"}, "vibrations": "estimated", "log10_prefactor_per_second_at_400_C": 13.2, "notes_on_the_results": {"doubts": ["Its saddle wasn't followed down to the reactants and the products.", "Its own way in had a hump, which isn't counted, since in the learned potential another pose gets to the face more easily. No path between the two was searched.", "In the learned potential its products didn't keep the equation's bonds while they lay together on the surface, so only their energy apart is given.", "The search met a form of the layer that lies 0.16 eV below the one that it was given, and its energies count from that."]}}, "notes_on_the_results": {"doubts": ["The search met a form of the layer that lies 0.16 eV below the one that it was given, and its energies count from that."]}}, "Al₂O₃": {"note": "These take the layer as given, though r²SCAN+rVV10 doesn't show it to stay at 250 or 400 or 550 °C.", "cell": "1.11 nm², with 191 atoms in the slab and its layer, 1×1 k-points and a cutoff of 570 eV", "doubts": ["Some of these results are doubtful; see the notes after them."], "whole_molecule": {"held_by": "no bond or hydrogen bond, going by distances", "shortest_distances_Å": {"its F to an inhibitor's H": 2.23}, "height_of_its_Mo_above_the_undisturbed_layer's_highest_heavy_atom_Å": -2.2, "bader_charge_of_the_bound_molecule_e": -0.08, "binding_energy_eV": {"r²SCAN+rVV10": -0.97, "rev-vdW-DF2": -0.64, "optB88-vdW": -0.89, "HSE06-D3(BJ)": -0.9, "spread": "0.33 eV (34%)"}, "vibrations": "estimated", "desorption": {"log10_prefactor_per_second_at_400_C": 15.3, "log10_rate_constant_per_second": {"r²SCAN+rVV10": [7.3, 9.1, 10.2], "rev-vdW-DF2": [10.5, 11.6, 12.3], "optB88-vdW": [8.1, 9.8, 10.8], "HSE06-D3(BJ)": [8.0, 9.7, 10.7], "spread": [3.2, 2.5, 2.1]}}}, "other_reactions": [{"equation": "MoF₆ → MoF₅* + F*", "doubts": ["Its way in between the inhibitors wasn't followed all the way from the gas, and may have a higher point.", "Some of these results are doubtful; see the notes after them."], "r²SCAN+rVV10": {"reaction_energy_eV": -1.37}, "notes_on_the_results": {"doubts": ["At 400 °C its product mostly falls back.", "Its saddle wasn't followed down to the reactants and the products.", "The search met a form of the layer that lies 0.43 eV below the one that it was given, and its energies count from that.", "Other bonds changed too, or an inhibitor was pushed up, and the energies include that."]}}, {"equation": "O–H* + MoF₆ → O–MoF₅* + HF", "r²SCAN+rVV10": {"reaction_energy_with_the_by_product_in_the_gas_eV": -0.49}, "notes_on_the_results": {"doubts": ["The search met a form of the layer that lies 1.14 eV below the one that it was given, and its energies count from that."]}}], "notes_on_the_results": {"doubts": ["A proton of the surface has already moved in the bound state, from which no path was searched, so a barrier from it is an upper limit, and a rate that waits on it a lower one.", "The search met a form of the layer that lies 0.43 eV below the one that it was given, and its energies count from that.", "Other bonds changed too, or an inhibitor was pushed up, and the energies include that."]}}}, "comparison": {"about": "These are calculated steps on ideal slabs, and no forecast of whether or where a film grows, even where the methods agree. A rule that we built on such steps called 22 of 50 published cases of selective deposition rightly (44%), where always saying “no selectivity” gets 25. What follows comes from the same states as the rates above. The precursor's uptake is how often an empty site gains it for at least a second. Where the bound molecule stays that long, every collision is assumed to count, less any that a calculated saddle before that state turns back. Otherwise it's the collisions times the chance of its likeliest reaction that leaves its central atom there. It has a range where a product can fall back or carry that atom off, or where the whole molecule, if it ignored its neighbours, would fill most sites but leaves within a second, as the further step that uses that state up takes a second or no time. Where r²SCAN+rVV10 has a by-product leave within that second, its calculated exit is the further step, and gives no range. By our own criterion the inhibitor stays where a lone molecule takes the layer's form within 100 s at 100 Pa, and then can't return to the gas within a second. A form that loses an H to a metal, or an acidic one to a bare metallic nitride's N or a metal's adsorbed O (whose hop to the metal is assumed), stays instead unless it's over 0.2 eV uphill in free energy, with that H adsorbed or gone as H₂ at 0.1 Pa, and always where we lack the H's energy. The layer is then taken to be complete, unless heat removes one of its molecules, or takes one over the top of a scission on a metal (other than a β hydrogen's), within a second, which may only thin it, and the precursor then has no rate. Nor has it where a form that wouldn't last crosses such a top, or loses one of two fragments other than H, sooner than it returns to the gas. Otherwise, where no form stays the surface is taken to be clean, though a few molecules may still break there, and where only another form does, whose layer wasn't calculated, the precursor has no rate. A layer is full by our own cut-off on what a further molecule gains, and a missing molecule's site is as it was before the inhibitor came. Further bonds, cross-links and reactions of a molecule's leftover ligands are left out, and only a few sorts of loss were searched. A form that has given off a by-product is assumed not to return, though on a hydroxylated oxide it might, by taking a neighbouring OH's proton.", "the_inhibitor's_fate": {"W(110)": {"note": "These leave out a possible way of decomposing, which wasn't searched.", "r²SCAN+rVV10": ["thins or decomposes", "thins or decomposes", "thins or decomposes"], "rev-vdW-DF2": ["thins or decomposes", "thins or decomposes", "thins or decomposes"], "optB88-vdW": ["thins or decomposes", "thins or decomposes", "thins or decomposes"]}, "Al₂O₃": {"r²SCAN+rVV10": ["thins or decomposes", "thins or decomposes", "thins or decomposes"], "rev-vdW-DF2": ["thins or decomposes", "thins or decomposes", "thins or decomposes"], "optB88-vdW": ["thins or decomposes", "thins or decomposes", "thins or decomposes"], "HSE06-D3(BJ)": ["thins or decomposes", "thins or decomposes", "thins or decomposes"], "ωB97M-V": ["thins or decomposes", "thins or decomposes", "thins or decomposes"]}}, "log10_of_the_precursor's_uptake_on_W(110)_over_that_on_Al₂O₃": {"without the inhibitor": {"r²SCAN+rVV10": [0.0, 0.0, 0.3], "rev-vdW-DF2": [1.1, 2.0, 2.7], "optB88-vdW": [0.1, 0.7, 1.5], "spread": [1.1, 2.0, 2.4]}}, "at_400_C": {"without the inhibitor": "By r²SCAN+rVV10, on W(110) the precursor binds by 3.5 eV and stays, and is assumed to be taken up at every collision, which is an upper limit, as any barrier on its way in is left out. On Al₂O₃ the precursor is taken up by reacting (MoF₆ → MoF₅* + F*, with one of the face's O pulled off it and onto the Mo in the product's settled form, so that the unit has no bond to the face), at very roughly 10^4 s⁻¹. On Al₂O₃ the top is approximate, so the rate is rough. On Al₂O₃ part of that reaction's way has no calculated top, so the rate may be too high. Its calculated uptake is within tenfold on the two by r²SCAN+rVV10 and optB88-vdW, but at least tenfold faster on W(110) by rev-vdW-DF2. It's over 1 s⁻¹ on both by all 3 methods."}}}